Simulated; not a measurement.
{"material": "amorphous SiO₂/largely crystalline HfO₂ with an oxide layer of 50% Mo and 50% P", "family": "dipole layers between amorphous silica and largely crystalline hafnia", "design": {"dopant": "Mo", "codopant": "P", "share": 50}, "added_cations_1e14_per_cm2": {"Mo": 3.63, "P": 3.63}, "method": "Learned potentials made this structure. NEP89 quenched the two films, and PET-MAD relaxed them, and then, with every mass set to 25 u, melted the middle of the stack at 5000 K, held it at 3200 K for 4.5 ps, cooled it to 1400 K in 9 ps and then to 100 K, and relaxed it. r²SCAN at 500 eV (PAW, Γ point, dipole correction) then relaxed it for up to 12 steps, towards 0.12 eV/Å. Atoms tagged 0 stayed where the potentials put them, and those tagged 2 moved as one body. The undoped stacks' and crystalline oxides' values were calculated beforehand in the DFT code, with the same PAW files. A threshold shift is the vacuum step of a blank, which is the same stack with a layer of HfO₂, less this stack's. In trials with P alone, no chain of bonds joined the silica to the hafnia in 3 of 16 cells. The shift of such a cell is that of two separate faces with the oxide between them, and not of a bonded gate stack.", "check_against_measurements": "This method missed its check: for six elements, differences between mean shifts were 0.32 V off, where 0.25 was allowed and predicting no change gives 0.44. That supports a large change's direction, and not its size. The other quantities are unchecked. No measured shift was compared for Mo. No measured shift was compared for P.", "limits": "There is no silicon channel, gate metal or fixed charge, and the layer was put at the interface by hand. The potentials have no explicit long-range electrostatics. PET-MAD's energies favour large dipoles more than r²SCAN's do, so it probably exaggerates differences between layers. The slab's free faces can set its gap. The melt's height is fixed by an assumed volume for each oxide, which the added thickness mostly repeats.", "note": "This is one small glass. Its step scatters from glass to glass by 0.6 to 1.2 V, depending on the layer, so only the mean of many is a prediction. A state's shares are as the DFT code divides it among the atoms, and another division would give other shares.", "zero_of_the_shifts": "The blank only adds HfO₂ to HfO₂, which should shift nothing, yet its vacuum step lies 0.26 ± 0.05 V from that of the stack with no layer, for an unknown cause. So the zero of these shifts is unsure by about that much, and those from the blank were mostly more negative than the measured ones.", "threshold_shift_of_all_cells_V": {"mean": -0.335, "standard_error": 0.084, "cells": 124, "mean_from_the_stack_with_no_layer": -0.061}, "r2SCAN": {"vacuum_step_hafnia_less_silica_eV": -1.998, "slab_gap_eV": 2.695, "highest_filled_state_shares": {"O": 0.96, "Si": 0.0, "Hf": 0.03, "Mo": 0.01, "P": 0.0}, "lowest_empty_state_shares": {"O": 0.37, "Si": 0.0, "Hf": 0.05, "Mo": 0.57, "P": 0.0}, "threshold_shift_V": 0.381, "largest_force_left_eV_per_angstrom": 0.065, "dopants": {"Mo": {"effective_coordination_number": 4.07, "oxygen_bond_angstrom": 1.807, "share_of_its_oxygens_on_Si": 0.16, "share_of_its_oxygens_on_Hf": 0.47}, "P": {"effective_coordination_number": 3.95, "oxygen_bond_angstrom": 1.537, "share_of_its_oxygens_on_Si": 0.12, "share_of_its_oxygens_on_Hf": 0.69}}, "Si_O_Si_bridges": 45, "oxygens_on_one_Si": 6, "O_O_bonds": 0}, "structure_from_the_learned_potentials": {"cell_angstrom": [10.5, 10.5, 30.0], "elements": "O O O O Si O Si O O O O O Si O O Si Si Si O Si Si O O O Si O Si O O Si O O O Si O O O O O Si Si O O Si O O O O O Si Si O O O O O O Si Si O Si O O O Si Si O O Si O O Si O O Hf Hf O O O O O O O O O Hf Hf O Hf O Hf Hf Hf Hf O O Hf O Hf O O O O O O O O Hf Hf O Hf Hf Hf O O O Hf O O O O O O Hf O Hf O O O O O O Hf Hf O O O Hf O O O O Hf Hf O O O O O O O Mo O O P P O O Mo O O O Mo P O O O P O O O O O Mo", "tags": "101100001101111010111001000011101101111100010001011101000000111001010010112112121122211212111222212212111212222211222221211211111212212111122212111111111111111111111111111111", "positions_angstrom": [[1.999, 9.223, 12.11], [8.443, 6.073, 7.576], [6.29, 5.35, 12.125], [3.883, 9.739, 10.432], [9.724, 2.888, 8.058], [2.887, 0.908, 7.762], [4.263, 3.494, 6.73], [10.034, 6.24, 5.566], [1.007, 9.459, 9.7], [1.34, 1.343, 12.819], [4.219, 4.968, 6.063], [9.928, 6.629, 9.914], [3.469, 1.833, 9.014], [2.536, 7.582, 10.032], [1.072, 5.834, 11.847], [7.697, 0.242, 5.587], [1.556, 2.358, 11.576], [8.454, 5.959, 5.943], [7.452, 9.655, 13.156], [2.525, 5.147, 11.685], [5.144, 6.528, 12.073], [3.634, 6.554, 7.925], [2.22, 6.694, 5.76], [0.016, 2.727, 11.213], [1.938, 1.7, 6.676], [7.77, 4.581, 5.353], [6.352, 8.117, 5.847], [4.83, 7.526, 5.703], [7.706, 5.306, 9.856], [5.332, 0.005, 10.319], [7.935, 3.337, 11.443], [3.028, 2.708, 5.974], [8.915, 8.88, 8.813], [9.037, 5.621, 8.992], [8.655, 2.882, 6.87], [9.049, 2.011, 9.284], [5.543, 7.728, 13.062], [3.694, 5.896, 12.518], [2.376, 1.863, 10.238], [9.005, 2.261, 10.898], [7.491, 9.409, 8.23], [9.236, 10.458, 5.144], [0.541, 7.594, 7.661], [0.8, 8.711, 13.067], [6.641, 9.567, 5.115], [3.904, 3.24, 8.322], [10.012, 4.357, 8.692], [6.536, 9.776, 9.52], [6.643, 8.289, 7.43], [3.632, 6.513, 9.548], [7.673, 4.934, 11.442], [8.381, 8.031, 17.606], [7.672, 0.173, 7.221], [10.157, 8.041, 12.128], [0.144, 10.117, 7.428], [0.609, 8.67, 5.26], [5.844, 3.1, 6.559], [0.024, 8.908, 8.509], [0.727, 7.261, 6.061], [7.322, 1.73, 5.035], [10.162, 6.536, 11.536], [2.359, 3.621, 12.165], [3.001, 5.124, 10.117], [1.306, 0.767, 5.504], [0.179, 10.134, 5.798], [2.377, 9.081, 10.55], [0.671, 2.4, 7.476], [8.93, 5.685, 12.152], [3.73, 6.478, 6.327], [7.495, 7.1, 5.301], [4.912, 1.332, 9.521], [7.357, 3.101, 5.942], [10.354, 5.236, 21.396], [7.604, 10.155, 15.89], [7.482, 7.063, 24.537], [4.087, 1.73, 19.576], [1.685, 1.885, 15.463], [8.63, 1.814, 24.965], [9.584, 2.383, 14.417], [8.956, 3.565, 23.152], [10.074, 0.149, 19.213], [5.316, 0.033, 19.446], [3.379, 5.31, 24.962], [0.982, 3.561, 22.959], [0.943, 8.813, 24.917], [0.812, 10.358, 20.753], [6.309, 8.754, 14.667], [8.631, 8.812, 24.965], [7.984, 1.663, 15.86], [6.23, 3.566, 22.952], [6.566, 0.098, 20.927], [6.839, 3.696, 20.865], [3.754, 9.001, 19.542], [7.482, 3.564, 24.538], [3.385, 8.817, 24.961], [6.189, 8.815, 24.906], [4.821, 8.816, 23.432], [1.321, 7.541, 14.079], [10.073, 8.814, 23.443], [3.384, 1.814, 24.961], [1.95, 8.601, 20.367], [3.701, 3.564, 23.144], [10.2, 8.739, 21.351], [7.973, 1.005, 18.032], [5.022, 8.651, 21.256], [3.706, 7.064, 23.152], [5.176, 1.812, 21.33], [4.821, 1.816, 23.431], [7.485, 0.062, 24.538], [0.94, 1.815, 24.92], [10.073, 1.815, 23.444], [2.235, 3.562, 24.542], [9.172, 2.106, 19.28], [0.36, 3.442, 19.098], [8.954, 7.067, 23.146], [6.184, 5.314, 24.909], [2.235, 7.064, 24.542], [6.232, 7.062, 22.95], [0.984, 7.066, 22.958], [5.149, 5.252, 21.184], [3.704, 0.066, 23.145], [0.106, 1.874, 21.187], [7.748, 1.698, 20.8], [2.239, 0.063, 24.543], [4.281, 2.201, 17.598], [0.664, 6.98, 20.676], [0.641, 4.749, 16.618], [8.366, 3.905, 19.714], [0.246, 9.844, 14.097], [0.937, 5.318, 24.91], [2.628, 9.252, 15.5], [8.627, 5.316, 24.961], [4.818, 5.313, 23.434], [1.219, 3.792, 20.871], [6.189, 1.816, 24.905], [7.624, 5.764, 21.217], [3.063, 3.416, 20.009], [3.979, 5.365, 19.52], [2.643, 0.449, 20.0], [8.957, 0.064, 23.152], [0.983, 0.063, 22.962], [6.232, 0.063, 22.952], [9.115, 9.915, 17.447], [10.069, 5.317, 23.437], [4.977, 6.845, 10.432], [4.908, 10.262, 15.273], [7.432, 7.239, 15.402], [7.566, 8.745, 20.785], [9.131, 3.08, 17.317], [7.134, 1.537, 13.827], [2.22, 5.646, 20.597], [0.455, 1.252, 14.525], [3.799, 9.673, 17.6], [4.688, 4.705, 17.614], [8.514, 7.029, 16.446], [5.34, 3.32, 17.587], [8.474, 0.905, 11.696], [8.437, 5.606, 17.034], [9.995, 4.682, 17.814], [3.638, 7.166, 18.956], [6.09, 6.866, 19.313], [5.782, 3.224, 19.158], [6.634, 7.191, 20.896], [7.258, 0.566, 12.662], [2.109, 6.823, 16.721], [0.498, 9.005, 17.204], [5.955, 0.554, 11.761], [4.051, 9.317, 16.134], [4.836, 8.005, 15.986], [9.879, 7.185, 15.754], [10.433, 6.167, 18.91], [9.876, 0.73, 16.147], [6.444, 3.028, 16.597], [1.224, 7.975, 15.918]]}, "structure_after_r2SCAN": {"cell_angstrom": [10.5, 10.5, 30.0], "elements": "O O O O Si O Si O O O O O Si O O Si Si Si O Si Si O O O Si O Si O O Si O O O Si O O O O O Si Si O O Si O O O O O Si Si O O O O O O Si Si O Si O O O Si Si O O Si O O Si O O Hf Hf O O O O O O O O O Hf Hf O Hf O Hf Hf Hf Hf O O Hf O Hf O O O O O O O O Hf Hf O Hf Hf Hf O O O Hf O O O O O O Hf O Hf O O O O O O Hf Hf O O O Hf O O O O Hf Hf O O O O O O O Mo O O P P O O Mo O O O Mo P O O O P O O O O O Mo", "tags": "101100001101111010111001000011101101111100010001011101000000111001010010112112121122211212111222212212111212222211222221211211111212212111122212111111111111111111111111111111", "positions_angstrom": [[2.134, 8.996, 12.042], [8.443, 6.073, 7.576], [6.182, 4.95, 12.0], [3.894, 9.622, 10.289], [9.724, 2.888, 8.058], [2.887, 0.908, 7.762], [4.263, 3.494, 6.73], [10.034, 6.24, 5.566], [1.035, 9.401, 9.695], [1.573, 1.037, 12.777], [4.219, 4.968, 6.063], [9.783, 6.597, 9.912], [3.493, 1.815, 8.999], [2.501, 7.428, 10.007], [0.946, 5.547, 11.7], [7.697, 0.242, 5.587], [1.604, 2.131, 11.582], [8.454, 5.959, 5.943], [7.513, 9.253, 12.844], [2.44, 4.944, 11.611], [5.116, 6.194, 11.971], [3.634, 6.554, 7.925], [2.22, 6.694, 5.76], [0.038, 2.385, 11.286], [1.938, 1.7, 6.676], [7.77, 4.581, 5.353], [6.352, 8.117, 5.847], [4.83, 7.526, 5.703], [7.669, 5.061, 9.801], [5.313, -0.07, 10.273], [8.001, 3.112, 11.466], [3.028, 2.708, 5.974], [8.918, 8.89, 8.816], [8.97, 5.556, 8.98], [8.655, 2.882, 6.87], [9.083, 1.954, 9.245], [5.651, 7.342, 12.939], [3.627, 5.687, 12.428], [2.408, 1.757, 10.215], [9.031, 2.037, 10.863], [7.491, 9.409, 8.23], [9.236, 10.458, 5.144], [0.541, 7.594, 7.661], [1.005, 8.343, 12.971], [6.641, 9.567, 5.115], [3.904, 3.24, 8.322], [10.012, 4.357, 8.692], [6.542, 9.746, 9.504], [6.643, 8.289, 7.43], [3.581, 6.348, 9.517], [7.632, 4.681, 11.384], [8.69, 7.284, 17.228], [7.672, 0.173, 7.221], [10.219, 7.832, 12.138], [0.144, 10.117, 7.428], [0.609, 8.67, 5.26], [5.844, 3.1, 6.559], [0.024, 8.908, 8.509], [0.727, 7.261, 6.061], [7.322, 1.73, 5.035], [10.077, 6.358, 11.496], [2.322, 3.44, 12.168], [2.909, 4.961, 10.042], [1.306, 0.767, 5.504], [0.179, 10.134, 5.798], [2.415, 8.945, 10.463], [0.671, 2.4, 7.476], [8.81, 5.55, 12.107], [3.73, 6.478, 6.327], [7.495, 7.1, 5.301], [4.924, 1.302, 9.536], [7.357, 3.101, 5.942], [10.746, 4.344, 21.036], [8.02, 9.476, 15.553], [7.882, 6.158, 24.169], [4.452, 0.814, 19.212], [1.992, 1.399, 15.458], [9.03, 0.908, 24.597], [9.824, 1.832, 14.345], [9.356, 2.659, 22.784], [10.409, -0.689, 18.912], [5.71, -0.872, 19.12], [3.78, 4.404, 24.594], [1.382, 2.655, 22.591], [1.343, 7.907, 24.549], [1.182, 9.475, 20.401], [6.652, 8.202, 14.46], [9.032, 7.906, 24.597], [8.297, 1.025, 15.652], [6.631, 2.66, 22.584], [6.995, -0.775, 20.552], [7.156, 2.84, 20.515], [4.124, 8.107, 19.237], [7.883, 2.658, 24.17], [3.786, 7.912, 24.593], [6.59, 7.909, 24.538], [5.222, 7.91, 23.064], [1.57, 7.052, 13.78], [10.474, 7.908, 23.075], [3.785, 0.908, 24.593], [2.295, 7.714, 19.971], [4.102, 2.658, 22.776], [10.575, 7.849, 20.995], [8.253, 0.177, 17.829], [5.416, 7.712, 20.901], [4.106, 6.159, 22.784], [5.568, 0.931, 20.949], [5.222, 0.91, 23.063], [7.885, -0.843, 24.17], [1.341, 0.91, 24.552], [10.473, 0.909, 23.076], [2.635, 2.657, 24.174], [9.527, 1.279, 18.995], [0.677, 2.641, 18.731], [9.355, 6.161, 22.778], [6.585, 4.409, 24.541], [2.635, 6.158, 24.174], [6.632, 6.157, 22.582], [1.384, 6.161, 22.59], [5.499, 4.379, 20.854], [4.105, -0.839, 22.777], [0.475, 1.005, 20.833], [8.127, 0.864, 20.515], [2.64, -0.842, 24.175], [4.643, 1.315, 17.248], [1.014, 6.101, 20.309], [0.828, 3.987, 16.262], [8.684, 3.07, 19.389], [0.587, 9.403, 14.107], [1.338, 4.412, 24.542], [3.014, 8.47, 15.258], [9.028, 4.411, 24.593], [5.219, 4.408, 23.066], [1.59, 2.895, 20.484], [6.589, 0.911, 24.537], [7.99, 4.869, 20.91], [3.423, 2.497, 19.674], [4.345, 4.48, 19.165], [3.028, -0.421, 19.77], [9.358, -0.842, 22.784], [1.384, -0.843, 22.594], [6.633, -0.843, 22.584], [9.457, 9.165, 17.143], [10.469, 4.411, 23.069], [4.953, 6.599, 10.366], [5.214, 9.649, 15.128], [7.778, 6.573, 14.999], [7.945, 7.848, 20.4], [9.328, 2.33, 17.063], [7.318, 1.077, 13.742], [2.565, 4.764, 20.138], [0.775, 0.787, 14.486], [4.013, 8.992, 17.392], [4.835, 3.843, 17.204], [8.831, 6.297, 16.058], [5.59, 2.521, 17.234], [8.45, 0.622, 11.492], [8.714, 4.871, 16.644], [10.217, 3.915, 17.491], [4.081, 6.304, 18.604], [6.51, 5.872, 18.954], [6.039, 2.505, 18.804], [7.013, 6.288, 20.53], [7.311, 0.205, 12.504], [2.43, 5.993, 16.368], [0.839, 8.208, 16.954], [5.929, 0.347, 11.755], [4.391, 8.642, 15.944], [5.277, 7.393, 15.876], [10.22, 6.437, 15.416], [10.679, 5.369, 18.583], [10.235, 0.144, 16.071], [6.737, 2.317, 16.287], [1.57, 7.223, 15.65]]}, "run_times": ["melt and quench of 2 cells with the learned potential PET-MAD, 64 runs (174 atoms): 2,265 to 5,448 s each on 4 vCPUs (AMD EPYC, Intel Xeon).", "r²SCAN relaxation, 127 runs (174 atoms): 117 to 1,138 s each on 16 vCPUs (AMD EPYC, Intel Xeon).", "HSE06 single point, 4 runs (174 atoms): 547 to 857 s each on 16 vCPUs (AMD EPYC)."]}